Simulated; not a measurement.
{"conductor": "Os (hcp)", "space_group": "P6_3/mmc (194)", "shape": "a free-standing (10-10) film with both faces ending in Os that, as cut, lies 0.79 Å above the next layer", "atoms_in_the_bare_cut's_repeat": "Os10", "nominal_thickness_nm_at_r²SCAN's_lattice": 1.19, "series": ["The (10-10) films of Os (hcp) with both faces ending in Os that, as cut, lies 0.79 Å above the next layer", "Conductors' bare films of about 1.15 nm in thickness"], "about": "The ballistic conductance counts the channels that are open along the current, with the atoms at rest. It's the most that this perfect periodic structure could pass, with ideal contacts, and isn't a resistivity: a real line conducts far less once it's longer than a mean free path, and roughness can scatter its surface's states most.", "method": "Plane-wave PAW DFT in VASP, in r²SCAN, PBEsol, RPBE and PBEsol+SOC, at 450 eV, with the datasets Os, about 15 Å of vacuum and no dipole correction. The structure is r²SCAN's, and in PBEsol and RPBE it's scaled evenly to that method's own bulk volume, without being relaxed again. PBEsol+SOC adds spin–orbit coupling to PBEsol's converged potential, without further self-consistency. The self-consistent run, which gives the work function, has a Gaussian smearing of 0.06 eV, and k-points that span 60 Å or more. In its fixed potential we took the bands and their slopes at 1643 k-points in r²SCAN, on a mesh that is 3 times as fine near the Fermi level. Our own script then continued each level linearly across its cell of that mesh, found the chemical potential at 300 K, and averaged the number of open channels over the electrons' energies. The bulk's values are calculated likewise, along the same direction. The nominal thickness is that of a layer that holds the conductor's atoms at the bulk's mean volume for an atom. The excess energy is at 0 K, over as much of the bulk crystal as its atoms make. 1 fΩ m² is 10⁻¹⁵ Ω m², and one quantum is 77.5 µS.", "structure_found_by": "It's a flat cut through the crystal. It keeps r²SCAN's bulk lattice along its plane, in the shortest repeat. PBEsol relaxed all its atoms, both as cut and from a shaken start with no symmetry. The shaken one ended no lower, to within 5 meV, so r²SCAN then relaxed the other. Longer repeats and other packings weren't searched, so it needn't be the lowest form, and a real film might reconstruct or break up. r²SCAN's relaxation has 0.1 eV of smearing, and k-points that span 40 Å or more. With those it also tried a start with parallel moments and one with mixed signs. The cell is 0.024 eV lower with moments, so it was relaxed again with them, and the other methods start from those. Each method's final run also started from larger moments, whose state is taken, with no further relaxation, if it's over 3 meV lower. Another magnetic order may be lower still.", "tests": "Our sums gave free electrons' exact conductance within 1% in one, two and three dimensions, but they can miscount at a node or a small gap, usually upwards, unless the mesh there is very fine. Several metals' bulk conductances are within about 1% of those that a second code, our DFT code, gave by another method, and CoSi's and CuAl2's within 3%. A finer mesh moved most tested bulks' by at most about 1%. In seven films, of Cu, Ru, Mo, NiAl, MoP, CoSi and NbAs, a cutoff of 600 eV, 5 Å more vacuum, denser k-points or a finer mesh for the bands moved r²SCAN's conductance by at most 1.1%, its excess energy by 0.4% and its work function by 0.03 eV (0.7%). ", "lab_check": "The conductance hasn't been checked against measurements. The work functions missed our check, on 24 clean faces of ten elements, in films of 1.5 nm or more, against Derry, Kern and Worth's recommended values (as arXiv:1902.07811 quotes them). On average r²SCAN's were 0.28 eV (5.9%) off, PBEsol's 0.20 eV (4.2%) and RPBE's 0.41 eV (8.7%), mostly too low, where our mark was 5%. Their changes between faces were 38 to 43% off, against a mark of 35%, though about 89% had the right sign.", "doubts": ["Some of these results are doubtful; see the notes after them."], "results": {"r²SCAN": {"ballistic_conductance_along": {"[1-210]": {"in_quanta_of_2e2_over_h_per_nm_of_width": 20.3, "per_area_of_the_cross_section_per_fOhm_m2": 1.32, "the_bulk's_per_fOhm_m2": 1.17, "over_the_bulk's": 1.13, "quanta_with_the_chemical_potential_shifted_by_eV": {"-0.2": 18.3, "-0.1": 19.1, "+0.1": 20.2, "+0.2": 19.6}, "percent_in_the_up_spin": 51, "conductivity_over_the_bulk's_if_all_states_had_one_lifetime": 0.896}, "[0001]": {"in_quanta_of_2e2_over_h_per_nm_of_width": 15.2, "per_area_of_the_cross_section_per_fOhm_m2": 0.995, "the_bulk's_per_fOhm_m2": 1.44, "over_the_bulk's": 0.693, "quanta_with_the_chemical_potential_shifted_by_eV": {"-0.2": 17.0, "-0.1": 15.9, "+0.1": 14.6, "+0.2": 15.1}, "percent_in_the_up_spin": 53, "conductivity_over_the_bulk's_if_all_states_had_one_lifetime": 0.437}}, "density_of_states_at_the_chemical_potential_per_eV_and_atom_of_the_conductor": 0.798, "the_bulk's_density_of_states": 0.577, "work_function_eV": 5.1, "excess_energy_eV_per_atom": 0.538, "excess_energy_per_nominal_surface_J_m2": 3.64, "moments_in_the_atoms'_spheres_muB": {"least": -0.06, "most": 0.39, "sum": 0.74}}, "PBEsol": {"lengths_scaled_by": 0.9967, "ballistic_conductance_along": {"[1-210]": {"in_quanta_of_2e2_over_h_per_nm_of_width": 19.8, "per_area_of_the_cross_section_per_fOhm_m2": 1.3, "the_bulk's_per_fOhm_m2": 1.19, "over_the_bulk's": 1.09, "quanta_with_the_chemical_potential_shifted_by_eV": {"-0.2": 18.6, "-0.1": 20.2, "+0.1": 19.4, "+0.2": 19.7}, "conductivity_over_the_bulk's_if_all_states_had_one_lifetime": 0.815}, "[0001]": {"in_quanta_of_2e2_over_h_per_nm_of_width": 15.5, "per_area_of_the_cross_section_per_fOhm_m2": 1.01, "the_bulk's_per_fOhm_m2": 1.45, "over_the_bulk's": 0.701, "quanta_with_the_chemical_potential_shifted_by_eV": {"-0.2": 16.3, "-0.1": 16.3, "+0.1": 15.7, "+0.2": 17.0}, "conductivity_over_the_bulk's_if_all_states_had_one_lifetime": 0.419}}, "density_of_states_at_the_chemical_potential_per_eV_and_atom_of_the_conductor": 0.935, "the_bulk's_density_of_states": 0.59, "work_function_eV": 5.2, "excess_energy_eV_per_atom": 0.564, "excess_energy_per_nominal_surface_J_m2": 3.84, "moments_in_the_atoms'_spheres_muB": "none"}, "RPBE": {"lengths_scaled_by": 1.0085, "ballistic_conductance_along": {"[1-210]": {"in_quanta_of_2e2_over_h_per_nm_of_width": 19.5, "per_area_of_the_cross_section_per_fOhm_m2": 1.26, "the_bulk's_per_fOhm_m2": 1.17, "over_the_bulk's": 1.08, "quanta_with_the_chemical_potential_shifted_by_eV": {"-0.2": 18.1, "-0.1": 19.6, "+0.1": 19.4, "+0.2": 19.5}, "percent_in_the_up_spin": 49, "conductivity_over_the_bulk's_if_all_states_had_one_lifetime": 0.812}, "[0001]": {"in_quanta_of_2e2_over_h_per_nm_of_width": 15.4, "per_area_of_the_cross_section_per_fOhm_m2": 0.998, "the_bulk's_per_fOhm_m2": 1.41, "over_the_bulk's": 0.706, "quanta_with_the_chemical_potential_shifted_by_eV": {"-0.2": 16.0, "-0.1": 16.0, "+0.1": 15.2, "+0.2": 16.8}, "percent_in_the_up_spin": 52, "conductivity_over_the_bulk's_if_all_states_had_one_lifetime": 0.421}}, "density_of_states_at_the_chemical_potential_per_eV_and_atom_of_the_conductor": 0.987, "the_bulk's_density_of_states": 0.629, "work_function_eV": 4.93, "excess_energy_eV_per_atom": 0.478, "excess_energy_per_nominal_surface_J_m2": 3.18, "moments_in_the_atoms'_spheres_muB": {"least": 0.0, "most": 0.11, "sum": 0.22}}, "PBEsol+SOC": {"lengths_scaled_by": 0.9967, "ballistic_conductance_along": {"[1-210]": {"in_quanta_of_2e2_over_h_per_nm_of_width": 18.4, "per_area_of_the_cross_section_per_fOhm_m2": 1.21, "the_bulk's_per_fOhm_m2": 1.13, "over_the_bulk's": 1.07, "quanta_with_the_chemical_potential_shifted_by_eV": {"-0.2": 17.9, "-0.1": 18.0, "+0.1": 18.2, "+0.2": 17.9}, "conductivity_over_the_bulk's_if_all_states_had_one_lifetime": 0.739}, "[0001]": {"in_quanta_of_2e2_over_h_per_nm_of_width": 12.9, "per_area_of_the_cross_section_per_fOhm_m2": 0.846, "the_bulk's_per_fOhm_m2": 1.39, "over_the_bulk's": 0.607, "quanta_with_the_chemical_potential_shifted_by_eV": {"-0.2": 14.2, "-0.1": 13.5, "+0.1": 13.1, "+0.2": 14.1}, "conductivity_over_the_bulk's_if_all_states_had_one_lifetime": 0.332}}, "density_of_states_at_the_chemical_potential_per_eV_and_atom_of_the_conductor": 0.935, "the_bulk's_density_of_states": 0.603}}, "agreement_on_the_conductance_per_area": {"[1-210]": {"range_across_methods_as_percent_of_their_mean": 9, "it_is": "above the bulk's in every method"}, "[0001]": {"range_across_methods_as_percent_of_their_mean": 17, "it_is": "below the bulk's in every method"}}, "inside_the_film": {"about": "In r²SCAN. The shares of the conductance along [1-210] weigh each state by its projections on the atoms' spheres, which favour d orbitals.", "layers": 10, "spacings_of_the_top_layers_in_the_bulk_and_here_A": [[0.791, 0.658], [1.582, 1.587], [0.791, 0.773]], "percent_of_the_conductance_by_layer_from_the_top": [["Os", 13.2], ["Os", 10.4], ["Os", 9.3], ["Os", 8.1], ["Os", 8.9], ["Os", 8.9], ["Os", 8.1], ["Os", 9.3], ["Os", 10.4], ["Os", 13.2]]}, "structure_in_r²SCAN": {"repeat_A": [[2.7405, 0.0, 0.0], [0.0, 4.3192, 0.0]], "currents'_directions": {"[1-210]": [1.0, 0.0, 0.0], "[0001]": [0.0, 1.0, 0.0]}, "atoms_A": [["Os", 1.37, 3.239, 7.636], ["Os", 0.0, 1.08, 8.294], ["Os", 0.0, 3.239, 9.881], ["Os", 1.37, 1.08, 10.654], ["Os", 1.37, 3.239, 12.258], ["Os", 0.0, 1.08, 13.042], ["Os", 0.0, 3.239, 14.646], ["Os", 1.37, 1.08, 15.419], ["Os", 1.37, 3.239, 17.006], ["Os", 0.0, 1.08, 17.664]], "their_moments_muB": [0.4, -0.06, 0.02, 0.02, 0.0, 0.0, 0.02, 0.02, -0.06, 0.4]}, "notes_on_the_results": {"doubts": ["It has moments in r²SCAN, unlike the bulk in these runs. r²SCAN tends to overestimate a metal's moments, so they may be too large or spurious.", "The methods differ by over half on the largest moment, which is part of their spread."]}, "run_times": ["r²SCAN relaxation of a bulk crystal, in VASP, 2 runs (2 atoms): 18 to 80 s each on 16 vCPUs (AMD EPYC, Intel Xeon).", "r²SCAN bands of a bulk crystal, in VASP (2 atoms): 145 s on 16 vCPUs (AMD EPYC).", "PBEsol relaxation of a bulk crystal, in VASP, 2 runs (2 atoms): 9 to 31 s each on 16 vCPUs (AMD EPYC, Intel Xeon).", "PBEsol bands of a bulk crystal, in VASP (2 atoms): 44 s on 16 vCPUs (Intel Xeon).", "RPBE relaxation of a bulk crystal, in VASP, 2 runs (2 atoms): 13 to 30 s each on 16 vCPUs (AMD EPYC, Intel Xeon).", "RPBE bands of a bulk crystal, in VASP (2 atoms): 77 s on 16 vCPUs (AMD EPYC).", "PBEsol bands with spin–orbit coupling of a bulk crystal, in VASP (2 atoms): 180 s on 16 vCPUs (Intel Xeon).", "PBEsol relaxation of a film, in VASP, 2 runs (10 atoms): 168 to 283 s each on 16 vCPUs (AMD EPYC).", "r²SCAN relaxation of a film, in VASP, 2 runs (10 atoms): 257 to 489 s each on 16 vCPUs (AMD EPYC, Intel Xeon).", "r²SCAN single point of a film, in VASP, 3 runs (10 atoms): 331 to 959 s each on 16 vCPUs (AMD EPYC, Intel Xeon).", "r²SCAN bands of a film, in VASP (10 atoms): 9,103 s on 16 vCPUs (AMD EPYC).", "r²SCAN single point of a bulk crystal, in VASP (2 atoms): 91 s on 16 vCPUs (AMD EPYC).", "PBEsol bands of a film, in VASP (10 atoms): 6,479 s on 16 vCPUs (AMD EPYC).", "PBEsol single point of a film, in VASP (10 atoms): 299 s on 16 vCPUs (AMD EPYC).", "PBEsol single point of a bulk crystal, in VASP (2 atoms): 35 s on 16 vCPUs (Intel Xeon).", "RPBE bands of a film, in VASP (10 atoms): 4,443 s on 16 vCPUs (AMD EPYC).", "RPBE single point of a film, in VASP (10 atoms): 287 s on 16 vCPUs (Intel Xeon).", "RPBE single point of a bulk crystal, in VASP (2 atoms): 29 s on 16 vCPUs (Intel Xeon).", "PBEsol bands with spin–orbit coupling of a film, in VASP (10 atoms): 10,393 s on 16 vCPUs (AMD EPYC)."]}